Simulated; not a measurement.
{"formula": "NiPd2Pt2", "space_group": "I4/mmm", "property": "relaxed structure and formation energy", "method": {"name": "r²SCAN", "program": "dft", "known_error": "On magnetic metals in our tests, it missed measured formation enthalpies by 0.08 eV per atom and volumes by 2% on average. Its competing phases and elements may have used one too. Put on one zero, their energies agreed within 0.13 meV per atom in nine of ten, but about one magnetic run in fifty ended in another state."}, "notes": ["A learned potential took the relaxation's first steps, and DFT finished it. No distortion of lower symmetry was looked for, except any that an order of spins or orbitals brings, so the crystal may be unstable against one.", "The values with spin–orbit coupling rest on a further run, with no atom moved and the spins started along c. All the others leave it out.", "The hull is built from a list of measured and predicted phases of these elements, in the same method. Most of those were relaxed by a learned potential and then loosely by DFT, which in a few left the potential's cell as it was.", "In our tests the cohesive energies of 22 transition metals missed by 0.4 eV per atom on average, and a compound carries its elements' errors in proportion.", "The states at the Fermi level are averaged over about 0.1 eV.", "Our list of phases has no other structure of this formula, so none was compared.", "r²SCAN can give a metal moments that are too large, or that the real one lacks, and can choose the wrong order."], "structure": {"cell": {"a": 2.737, "c": 19.079}, "sites": [["Ni", "2a", 0, 0, 0], ["Pd", "4e", 0, 0, 0.1972], ["Pt", "4e", 0, 0, 0.4093]], "relaxed_in": "r²SCAN", "before_relaxation": {"source": "a guess, made by putting other elements into another crystal's structure, and relaxing or resizing it with learned potentials", "space_group": "I4/mmm", "cell": {"a": 2.744, "c": 18.98}, "sites": [["Ni", "2a", 0, 0, 0], ["Pd", "4e", 0, 0, 0.197], ["Pt", "4e", 0, 0, 0.4091]]}}, "values": {"formation_energy_eV_per_atom": -0.096, "energy_above_hull_meV_per_atom": 0, "cohesive_energy_eV_per_atom": 4.94, "band_gap_eV": 0.0, "states_at_fermi_level_per_eV_per_atom": 0.83, "unenhanced_sommerfeld_coefficient_mJ_per_K2_per_mol_of_atoms": 1.95, "density_g_per_cm3": 15.38, "volume_Å3_per_atom": 14.29, "magnetic_order": "ferromagnetic", "kind_of_order_is_decided_in_this_method": true, "net_moment_μB_per_formula_unit": 2.28, "formation_energy_with_spin_orbit_eV_per_atom": -0.089, "band_gap_with_spin_orbit_eV": 0.0, "states_at_fermi_level_with_spin_orbit_per_eV_per_atom": 0.94, "dimensions_of_bonding": 3, "is_polar": false, "nearest_neighbours_Å": {"Ni–Pt": 2.6, "Pd–Pd": 2.74}, "neighbours": {"Ni": "8 Pt at 2.60 Å and 4 Ni at 2.74 Å [cuboctahedron]", "Pd": "8 Pd (4 at 2.74 and 4 at 2.79 Å) and 4 Pt at 2.81 Å [cuboctahedron]", "Pt": "4 Ni at 2.60 Å, 4 Pt at 2.74 Å and 4 Pd at 2.81 Å [cuboctahedron]"}, "shortest_distances_of_other_pairs_Å": {"Ni–Pd": 3.76}, "lowest_mixture_of_other_formulas": [{"formula": "NiPdPt2", "space_group": "P4/mmm", "share_of_atoms": 0.8, "formation_energy_eV_per_atom": -0.12, "structure_is_from": "Alexandria"}, {"formula": "Pd", "share_of_atoms": 0.2}], "energy_above_that_mixture_meV_per_atom": 0}, "notes_on_the_results": {"notes": ["The formation energy is relative to ferromagnetic fcc Ni, fcc Pd (ferromagnetic in r²SCAN, unlike the real metal; the moments lower it by about 10 meV per atom) and fcc Pt.", "The relaxed crystal is itself among the listed phases, one built by analogy with a form of CoPd₂Pt₂."]}, "run_times": {"relaxation_and_ground_state": ["The learned potential PET-OMat, first guess at the structure, which DFT may not use (5 atoms): 9 s on 4 vCPUs (AMD EPYC).", "r²SCAN single point, 10 runs: from 7 s (5 atoms, 144 k-points, spin-polarised) to 23 s (5 atoms, 1,323 k-points, spin-polarised) on 4 vCPUs (AMD EPYC), summing to 2.4 min.", "r²SCAN single point, 6 runs (spin-polarised): from 13 s to 41 s (both of those: 10 atoms, 400 k-points, light settings) on 16 vCPUs (AMD EPYC), summing to 2.2 min.", "r²SCAN relaxation (5 atoms, 512 k-points, spin-polarised, 4 steps): 21 s on 4 vCPUs (AMD EPYC).", "r²SCAN relaxation, 3 runs (spin-polarised): from 12 s (5 atoms, 1,600 k-points, 5 steps) to 22 s (10 atoms, 800 k-points, 5 steps) on 16 vCPUs (AMD EPYC), summing to 49 s.", "r²SCAN single point, 3 runs (spin-polarised, light settings): from 16 s (5 atoms, 675 k-points) to 84 s (10 atoms, 392 k-points) on 4 vCPUs (AMD EPYC), summing to 2.3 min.", "r²SCAN single point with band energies (5 atoms, 1,600 k-points, bands at 292 k-points, spin-polarised): 19 s on 16 vCPUs (AMD EPYC).", "r²SCAN single point with density of states (5 atoms, 288 k-points, 2,304-point k-mesh for the density of states, spin-polarised): 19 s on 4 vCPUs (AMD EPYC).", "r²SCAN+SOC single point with density of states (5 atoms, 288 k-points, 2,304-point k-mesh for the density of states): 41 s on 16 vCPUs (AMD EPYC).", "Together these used 87 vCPU-minutes."]}}